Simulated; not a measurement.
{"formula": "KPrO2", "space_group": "R-3m", "property": "band gap", "method": {"name": "HSE06, without phonons or spin–orbit coupling", "program": "our DFT code"}, "notes": ["Real 4f levels can lie within the gap, and absorb light below it.", "Coordinates of k are in the reciprocal axes of the conventional cell.", "The remaining notes are on the crystal's structure and ground state.", "Pr is calculated as trivalent, with its 4f electrons held in the core, so their moment and levels are left out. Its PAW file is pslibrary's, regenerated with an added f projector that was set by agreement with VASP."], "caution": "The crystal's structure or ground state is in some doubt; see the notes after the results.", "values": {"band_gap_eV": 5.07, "gap_type": "indirect", "valence_top_at": "Γ", "conduction_bottom_at": "zone-boundary point k = (0, 0.5, 1)", "least_direct_gap_eV": 5.11, "least_direct_gap_at": "zone-boundary point k = (0, 0.5, 1)"}, "structure": {"cell": {"a": 3.663, "c": 18.761}, "sites": [["K", "3a", 0, 0, 0], ["Pr", "3b", 0, 0, 0.5], ["O", "6c", 0, 0, 0.2316]], "relaxed_in": "r²SCAN", "starting_structure": "a measured one from the Crystallography Open Database"}, "ground_state": {"method": "r²SCAN", "program": "our DFT code", "energy_above_hull_meV_per_atom": 0, "band_gap_eV": 4.06, "magnetic_order_without_4f_moments": "none"}, "notes_on_the_results": {"notes": ["The remaining notes are on the crystal's structure and ground state.", "Learned potentials relaxed some other structures of this formula and put them higher, and DFT didn't calculate them, so one may still be lower."], "on_the_method": {"known_error": "In our tests on crystals other than halides to which it gave 4 to 6 eV, HSE06 missed 14 measured band gaps by 0.4 eV on average, nearly always too narrow, and 28 edges of absorption by as much, either way."}}, "run_times": {"this_property": ["Our DFT code, HSE06 single point with band energies (4 atoms, 64 k-points, bands at 4 k-points): 17 s on 16 vCPUs (AMD EPYC)."]}}